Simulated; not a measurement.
{"formula": "CaMnIrP2", "space_group": "I-4m2", "property": "magnetic ordering temperature, exchange couplings and magnons", "method": {"name": "r²SCAN linear response, with a classical Monte Carlo", "program": "The DFT code and UppASD 6.0.2"}, "notes": ["These values belong to the calculated collinear order, which may well not be the real one, and another order would have others.", "The spins are turned slightly, with all the electrons free to relax, and the energy is mapped on E = −Σ J e·e over pairs of unit vectors, so a positive J favours parallel spins.", "The response is on a k-mesh of 675 points, with 112 empty bands and a smearing of 0.1 eV.", "The model leaves out anisotropy, which can hold a collinear order against a small gain.", "The Curie–Weiss temperature is much rougher than an ordering temperature, and can have the wrong sign where couplings compete.", "A coupling's neighbours are the number of such pairs that an atom of its first site has, on average.", "The values leave out spin–orbit coupling.", "The remaining notes are on the crystal's structure and ground state.", "r²SCAN can give a metal moments that are too large, or that the real one lacks, and can choose the wrong order."], "caution": "Some of these results are doubtful; see the notes after them.", "structure": {"cell": {"a": 4.026, "c": 9.843}, "sites": [["Ca", "2a", 0, 0, 0], ["Mn", "2c", 0, 0.5, 0.25], ["Ir", "2d", 0, 0.5, 0.75], ["P", "4e", 0, 0, 0.38]], "relaxed_in": "r²SCAN", "starting_structure": "a calculated one from the Alexandria database"}, "values": {"neel_temperature_K": null, "mean_field_temperature_K": null, "curie_weiss_temperature_K": -396, "model_keeps_the_order": false, "magnon_bandwidth_meV": null, "mean_spins_with_what_they_induce_μB": {"Mn": 3.48}, "chief_couplings": [{"pair": "Mn–Mn", "distance_Å": 4.03, "neighbours": 4, "spins": "opposed", "J_meV": -24.4}, {"pair": "Mn–Mn", "distance_Å": 5.69, "neighbours": 2, "spins": "parallel", "J_meV": -7.2}, {"pair": "Mn–Mn", "distance_Å": 5.69, "neighbours": 8, "spins": "half opposed", "J_meV": 3.2}, {"pair": "Mn–Mn", "distance_Å": 5.69, "neighbours": 2, "spins": "parallel", "J_meV": -2.2}, {"pair": "Mn–Mn", "distance_Å": 8.05, "neighbours": 4, "spins": "parallel", "J_meV": -0.9}, {"pair": "Mn–Mn", "distance_Å": 8.05, "neighbours": 8, "spins": "opposed", "J_meV": 0.6}, {"pair": "Mn–Mn", "distance_Å": 8.05, "neighbours": 8, "spins": "parallel", "J_meV": -0.3}, {"pair": "Mn–Mn", "distance_Å": 9.0, "neighbours": 4, "spins": "opposed", "J_meV": -1.7}, {"pair": "Mn–Mn", "distance_Å": 9.0, "neighbours": 4, "spins": "opposed", "J_meV": -0.9}, {"pair": "Mn–Mn", "distance_Å": 11.38, "neighbours": 28, "spins": "29% opposed", "J_meV": {"from": -1.3, "to": 0.6}}]}, "ground_state": {"method": "r²SCAN", "program": "dft", "energy_above_hull_meV_per_atom": 122, "magnetic_order": "antiferromagnetic"}, "notes_on_the_results": {"notes": ["In this calculation it is a metal.", "All of one atom's couplings add up to: Mn +77.9 meV. In such a sum each counts as positive where it favours this order. The model fades them out between 7 and 14 Å, and each sum is of the faded ones, though the chief couplings are given whole. Pairs that the crystal's symmetry relates have different couplings in this order, which no Heisenberg model on a rigid lattice would give. The couplings are therefore averaged, and then add up to: Mn +82.2 meV. In the model, parallel spins lie 92 meV per spin above this order, with the structure held.", "Cooled in UppASD, the model ends in a spiral or canted state, 0.63 meV per spin below this order. That gain is 1.5% of the cooled state's energy. In that state the Mn–Mn pairs at 5.69 Å that are parallel in this order have a mean cosine of +0.50, and the Mn–Mn pairs at 5.69 Å that are opposed in this order have a mean cosine of 0.00. That is for the averaged couplings. With those that were calculated, a small turn lowers this order's energy.", "In a classical Monte Carlo (UppASD) the cooled state orders at 155 K, against 323 K in mean field. Since that state isn't the collinear order that was calculated, neither of its temperatures is given as a value. Couplings from small turns may not hold so far from the calculated order, so they suggest only that turning some spins would lower it."]}, "run_times": {"this_property": ["r²SCAN single point (10 atoms, 96 k-points, spin-polarised, light settings): 11 s on 4 vCPUs (AMD EPYC).", "r²SCAN single point with exchange couplings (10 atoms, 675 k-points, spin-polarised): 14 min on 16 vCPUs (AMD EPYC).", "UppASD, classical Heisenberg Monte Carlo temperature scan with the model's ground state (2 spins and 142 couplings per cell, supercells of some thousands of spins): 57 s on 16 vCPUs (AMD EPYC).", "Together these used 4.1 vCPU-hours."]}}